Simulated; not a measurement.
{"formula": "C6H15Cl3N3P3", "space_group": "P-1", "property": "effective masses", "method": {"name": "r²SCAN+rVV10 without spin–orbit coupling or phonons, as the bare bands' conductivity masses, averaged over each edge's carriers at 300 K", "program": "The DFT code and BoltzTraP2 26.3.1", "known_error": "We have no test on crystals of molecules, whose masses depend strongly on the functional, and whose real carriers often hop as small polarons."}, "notes": ["A carrier's mass is the harmonic mean over directions.", "The distance to the next band is the least at one k-point, among the states within 0.1 eV of the edge.", "Values are capped at 50 mₑ. A heavier mass is only rough, and the interpolation's noise can make it far too light.", "Coordinates of k are in the reciprocal axes of the conventional cell.", "The remaining notes are on the crystal's structure and ground state.", "In a crystal of molecules, the gap in r²SCAN+rVV10 was typically 35 to 45% narrower than by G₀W₀ in our tests."], "structure": {"cell": {"a": 5.517, "b": 10.19, "c": 12.242, "alpha": 89, "beta": 81.53, "gamma": 79.09}, "sites": [["C", "2i", 0.0057, 0.1248, 0.3292], ["C", "2i", 0.2327, 0.015, 0.3322], ["C", "2i", 0.2672, 0.5018, 0.3607], ["C", "2i", 0.3218, 0.7299, 0.9746], ["C", "2i", 0.428, 0.2424, 0.0792], ["C", "2i", 0.4684, 0.5726, 0.6372], ["H", "2i", 0.0181, 0.8454, 0.7553], ["H", "2i", 0.0294, 0.2122, 0.3739], ["H", "2i", 0.1649, 0.9066, 0.6316], ["H", "2i", 0.1517, 0.4388, 0.3293], ["H", "2i", 0.1669, 0.7986, 0.9458], ["H", "2i", 0.1763, 0.5323, 0.4443], ["H", "2i", 0.2619, 0.9925, 0.4175], ["H", "2i", 0.301, 0.629, 0.9538], ["H", "2i", 0.2755, 0.3135, 0.0518], ["H", "2i", 0.3566, 0.506, 0.6088], ["H", "2i", 0.4024, 0.0455, 0.2907], ["H", "2i", 0.3791, 0.6091, 0.7194], ["H", "2i", 0.4143, 0.2515, 0.1689], ["H", "2i", 0.4067, 0.1415, 0.06], ["H", "2i", 0.4698, 0.6575, 0.5816], ["P", "2i", 0.1789, 0.7647, 0.3719], ["P", "2i", 0.2017, 0.9001, 0.1428], ["P", "2i", 0.2755, 0.5912, 0.1569], ["N", "2i", 0.2136, 0.8865, 0.2801], ["N", "2i", 0.2568, 0.6253, 0.2929], ["N", "2i", 0.2893, 0.7401, 0.0979], ["Cl", "2i", 0.1038, 0.4311, 0.8522], ["Cl", "2i", 0.1926, 0.0675, 0.8647], ["Cl", "2i", 0.2279, 0.2172, 0.5895]], "relaxed_in": "r²SCAN+rVV10", "starting_structure": "a measured one from the Crystallography Open Database"}, "values": {"electron_mass_mₑ": 0.85, "electron_masses_by_direction_mₑ": {"along a": 0.29, "at 3° from [01−1]": 14, "at 15° from [1−1−1]": "over 50"}, "electron_density_of_states_mass_mₑ": 3.4, "effective_density_of_conduction_states_at_300_K_per_cm3": 1.6e+20, "conduction_bottom_at": "zone-boundary point k = (0.5, 0.5, 0)", "distance_to_the_next_conduction_band_eV": 0.0, "hole_mass_mₑ": 2.2, "hole_masses_by_direction_mₑ": {"at 5° from a": 0.81, "at 5° from [01−1]": 8.8, "at 15° from [1−1−1]": "over 50"}, "hole_density_of_states_mass_mₑ": 4.0, "effective_density_of_valence_states_at_300_K_per_cm3": 2e+20, "valence_top_at": "zone-boundary point k = (0.5, 0.5, 0)", "distance_to_the_next_valence_band_eV": 0.04}, "ground_state": {"method": "r²SCAN+rVV10", "program": "dft", "energy_above_hull_meV_per_atom": 174, "magnetic_order": "none"}, "notes_on_the_results": {"notes": ["Electrons, whose edge lies at the zone-boundary point k = (0.5, 0.5, 0): 0.29 mₑ along a, 13.7 at 3° from [01−1] and 140 at 15° from [1−1−1], with a harmonic mean of 0.85. Their density-of-states mass, with all bands and valleys, is 3.42 mₑ. At the edge's own wavevector, the next band lies 0.05 eV higher. Among the states within 0.1 eV of the edge, that vertical distance falls to zero.", "Holes, whose edge lies at the zone-boundary point k = (0.5, 0.5, 0): 0.81 mₑ at 5° from a, 8.85 at 5° from [01−1] and 130 at 15° from [1−1−1], with a harmonic mean of 2.21. Their density-of-states mass, with all bands and valleys, is 4.02 mₑ. At the edge's own wavevector, the next band lies 0.12 eV lower. Among the states within 0.1 eV of the edge, that vertical distance falls to about 0.04 eV.", "The remaining notes are on the crystal's structure and ground state.", "Its volume ends 6% smaller than in the measured structure from which it began. The calculation leaves out thermal and zero-point expansion."]}, "run_times": {"this_property": ["r²SCAN+rVV10 single point with band energies, 6 runs (60 atoms, 16 k-points): from 24 s (bands at 151 k-points) to 35 s (bands at 43 k-points) on 16 vCPUs, summing to 3.0 min.", "BoltzTraP2, band interpolation and Boltzmann transport (60 atoms, 8 bands, 710 irreducible k-points): 27 s on 4 vCPUs (AMD EPYC).", "Together these used 49 vCPU-minutes."]}}